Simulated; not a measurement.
{"formula": "ZnBeTe2", "space_group": "Cm", "property": "lattice thermal conductivity", "of": {"temperature_K": 300}, "method": {"name": "the phonons' Boltzmann equation with three-phonon, four-phonon and isotope scattering, and wave-like tunnelling between branches, on forces from r²SCAN+rVV10", "program": "The DFT code, phono3py 4.13 and FourPhonon 1.3, with our own scripts for the force constants", "known_error": "In our test of r²SCAN near 300 K on 44 crystals that are bonded in three dimensions, it lay typically 13% above single crystals' measured values and 50% above polycrystals', and one in ten was off by a factor of 2."}, "notes": ["Zn and Be are ordered here on sites with like surroundings, over which a real sample may mix them at random. The conductivity is the ordered model's. Scattering by disorder is left out, so the disordered alloy's may be several times lower, above all where it mixes unlike masses.", "The conductivity is a mean over directions, for the perfect lattice as it is at 0 K, whether or not that survives to this temperature.", "The force constants were fitted to the forces in 178 randomly displaced supercells, with Born charges found by perturbation theory with r²SCAN.", "The strongest bonds set the cubic forces' share, which says little of a loosely held atom.", "The carriers' medians are weighted by the heat that each mode carries, and that of the free path needn't be the product of the other two. These medians follow whichever modes still carry the heat, so more scattering can raise them.", "Branches are counted from the lowest at each wavevector.", "The phonons' mesh has 1,350 wavevectors, and a listed mode's share of the heat is that of all its equivalent wavevectors together. The modes nearest Γ also stand for the longer waves that the mesh misses, so their shares, and those of the lowest frequencies, depend on the mesh.", "The grains' walls are taken to scatter every phonon. The values by axis within one grain include tunnelling.", "An element's sites are numbered in the order in which the structure lists them.", "Wavevectors q are in the reciprocal axes of the conventional cell.", "The values leave out spin–orbit coupling.", "The remaining notes are on the crystal's structure and ground state.", "The gap in r²SCAN+rVV10 is typically 20 to 30% too narrow, by our tests.", "With spin–orbit coupling a gap in r²SCAN+rVV10 is usually too narrow, so it needn't be nearer the real one than the gap without."], "structure": {"cell": {"a": 15.374, "b": 4.125, "c": 7.168, "beta": 117.48}, "sites": [["Zn", "2a", 0, 0, 0], ["Zn", "2a", 0.2434, 0, 0.9112], ["Be", "2a", 0.4943, 0, 0.4907], ["Be", "2a", 0.7498, 0, 0.418], ["Te", "2a", 0.0524, 0, 0.7021], ["Te", "2a", 0.3114, 0, 0.3216], ["Te", "2a", 0.568, 0, 0.2485], ["Te", "2a", 0.8093, 0, 0.7967]], "relaxed_in": "r²SCAN+rVV10", "starting_structure": "a calculated one from the Alexandria database"}, "values": {"conductivity_W_per_m_K": 16, "conductivity_by_axis_W_per_m_K": {"a": 16, "b": 18, "c": 15}, "isotopically_pure_conductivity_W_per_m_K": 17, "conductivity_in_100_nm_grains_W_per_m_K": 6.7, "conductivity_by_axis_within_one_100_nm_grain_W_per_m_K": {"a": 6.0, "b": 8.4, "c": 6.1}, "frequency_below_which_heat_is_carried_in_100_nm_grains_cm-1": {"50%": 65, "90%": 112}, "percent_of_heat_by_the_lowest_three_branches_in_100_nm_grains": 47, "lattice_thermal_diffusivity_mm2_per_s": 11, "isochoric_heat_capacity_MJ_per_m3_K": 1.49, "heat_carriers": {"median_free_path_nm": 180, "median_speed_km_per_s": 2.1, "median_lifetime_ps": 79, "percent_of_heat_capacity_that_carries_half_the_heat": 1.2}, "frequency_below_which_heat_is_carried_cm-1": {"50%": 39, "90%": 91}, "percent_of_heat_by_frequency_cm-1": {"0 to 20": 15, "20 to 40": 36, "40 to 60": 19, "60 to 80": 13, "80 to 100": 10, "100 to 120": 4, "over 120": 3}, "percent_of_heat_by_branch": {"1": 26, "2": 26, "3": 19, "4": 4, "5": 5, "6": 4, "7 to 24": 16}, "modes_that_carry_the_most_heat": [{"branch": 3, "at": "q = (1/5, 1/15, 0)", "equivalent_wavevectors": 4, "frequency_cm-1": 30, "speed_km_per_s": 4.0, "lifetime_ps": 200, "percent_of_heat": 1.9}, {"branch": 3, "at": "q = (0, 0, 1/9)", "equivalent_wavevectors": 2, "frequency_cm-1": 24, "speed_km_per_s": 4.2, "lifetime_ps": 290, "percent_of_heat": 1.7}, {"branch": 3, "at": "q = (0, 1/15, 1/9)", "equivalent_wavevectors": 4, "frequency_cm-1": 34, "speed_km_per_s": 4.1, "lifetime_ps": 170, "percent_of_heat": 1.7}, {"branch": 3, "at": "q = (1/5, 0, 0)", "equivalent_wavevectors": 2, "frequency_cm-1": 23, "speed_km_per_s": 4.7, "lifetime_ps": 230, "percent_of_heat": 1.5}, {"branch": 3, "at": "q = (1/5, 1/15, −1/9)", "equivalent_wavevectors": 4, "frequency_cm-1": 33, "speed_km_per_s": 4.0, "lifetime_ps": 150, "percent_of_heat": 1.5}, {"branch": 2, "at": "q = (1/5, 0, 0)", "equivalent_wavevectors": 2, "frequency_cm-1": 11, "speed_km_per_s": 2.1, "lifetime_ps": 1000, "percent_of_heat": 1.4}, {"branch": 3, "at": "q = (0, 1/15, 0)", "equivalent_wavevectors": 2, "frequency_cm-1": 23, "speed_km_per_s": 4.1, "lifetime_ps": 230, "percent_of_heat": 1.4}, {"branch": 1, "at": "q = (1/5, 0, 0)", "equivalent_wavevectors": 2, "frequency_cm-1": 11, "speed_km_per_s": 2.1, "lifetime_ps": 990, "percent_of_heat": 1.4}], "heat_capacity_weighted_anharmonic_linewidth_percent_of_frequency": 0.58, "cubic_forces_at_classical_thermal_displacements_percent_of_harmonic": 19, "four_phonon_percent_of_heat_carrying_phonons_scattering": 10, "tunnelling_percent_of_conductivity": 0}, "ground_state": {"method": "r²SCAN+rVV10", "program": "dft", "energy_above_hull_meV_per_atom": 27, "magnetic_order": "none"}, "notes_on_the_results": {"notes": ["The conductivity would be 13% higher without four-phonon scattering, and 2% lower in the relaxation-time approximation.", "Our own correction for the longest sound waves, which phono3py's mesh samples poorly, gives 11% of the conductivity.", "By the fitted force constants, the lowest optical mode at Γ is 47 cm⁻¹, moving the atoms mostly along b, with 63% of its kinetic energy on Te (31% on Te4 and 25% on Te3) and 36% on Zn (20% on Zn2 and 16% on Zn1); and the lowest mode of the waves that double the cell, at the zone-boundary point q = (1, 0, 0), is 39 cm⁻¹, moving the atoms mostly along b, with 68% of its kinetic energy on Te (49% on Te4 and 12% on Te2) and 31% on Zn (29% on Zn2). Under 40 cm⁻¹ the fit can be off by tens of cm⁻¹, and can hide a weak instability. A mode can be low because its atoms are heavy, so these shares needn't show which atom is held most loosely.", "A separate calculation of its harmonic spectrum, by frozen waves, found no imaginary mode at its own wavevectors."]}, "run_times": {"this_property": ["Drawing of randomly displaced supercells: 2 s on 4 vCPUs (AMD EPYC).", "r²SCAN+rVV10 single point, 128 runs: from 4 s (32 atoms, 2×2×2 k-mesh) to 43 s (40 atoms, 2×2×2 k-mesh) on 16 vCPUs, summing to 25 min.", "r²SCAN+rVV10 single point, 54 runs: from 16 s (24 atoms, 2×2×2 k-mesh) to 50 s (24 atoms, 12 k-points) on 4 vCPUs (Intel Xeon), summing to 22 min.", "r²SCAN DFPT permittivity and Born charges with their ground state (8 atoms, 80 k-points, further k-points of its own for the field's response): 51 s on 16 vCPUs (Intel Xeon).", "phono3py and FourPhonon, phonon Boltzmann transport with three-phonon scattering and randomly sampled four-phonon processes, after a fit of force constants to given forces (8 atoms, 1,350 three-phonon q-points): 5.5 min on 16 vCPUs (AMD EPYC).", "Together these used 9.7 vCPU-hours."]}}